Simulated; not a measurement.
{"fragment": "MoF6", "formula": "MoF6", "covered_by": "H*, 12 in the cell, or 10.8 a nm²", "face": "Mo(321)", "about": "Part of a network of reactions for the thermal atomic layer deposition of Mo on itself. The slab was cut from the crystal at rev-vdW-DF2's lattice (a = 3.149 Å), and is 8.2 Å thick, with its lowest 45% of atoms held. It has narrow (110) terraces, between close-packed steps. In rev-vdW-DF2's tests of this slab with Cl, CO and an adatom, a finer k-mesh than the energies' moved an energy of adsorption by up to 0.02 eV (0.9%), a wider cell (where the site was the same) by 0.010 eV (0.5%), and more held layers by 0.007 eV (0.4%), where the percentages are of those energies' mean size.", "method": "Plane-wave PAW DFT in our DFT code. rev-vdW-DF2 made the structures and vibrations, from starts that learned potentials proposed, and r²SCAN+rVV10, optB88-vdW and RPBE are single points on those structures. optB88-vdW is close kin to rev-vdW-DF2, so their agreement shows little. RPBE has no dispersion, so it binds large fragments too weakly, to the slab and to each other. A star marks what is adsorbed. Energies are electronic, with no zero-point energy unless they say so. PET-MAD ran with D3 dispersion. The slab is Mo66, with its lowest 30 atoms held, in a cell of 1.11 nm² by 25 Å, with a dipole correction. Its k-mesh is 2×2 shifted for structures and 3×3 for energies, which are extrapolated from a Gaussian smearing of 0.2 eV. Each energy had a search for lower electronic states. rev-vdW-DF2's also tested for a magnet, and the other methods have spin only where it found one. In a bond or a structure the slab's atoms are marked (s) and the layer's (l), and z is from the slab's highest atom under the layer alone. Atoms count as bonded within 1.22 times the sum of their covalent radii plus 0.1 Å, and hollows of different stacking aren't told apart. Wavenumbers are with the slab held still, so by the reduced mass the stretch of a bond to one of its atoms is too low, by up to about half where that atom is much the lighter. The layer is held still too, so the stretch of a heavy atom's bond to one of its light atoms can be several times too low. The layer's copies are spectators, and whatever the equation names is added to them. Every structure has that same count, which stay whole on the slab but are arranged anew, and its energy is taken against the layer alone, as its own search arranged it, which needn't be the lowest way. What is added can squeeze the spectators into the rest of a small cell, which can cost more than on a wide face at this coverage. Only a metal atom that is added, bare or in a complex, may bond to spectators, and not if one of its ligands is their like. Any other bond to one counts as another species, and so as another step. Whether such a layer would form, or last at a process's temperature, isn't tested here.", "the_layer_alone_in_rev-vdW-DF2": {"copies_by_their_bonds": {"H to 3 Mo": 6, "H to 2 Mo": 6}}, "known_errors": ["Against 9 binding energies of H, O and small molecules on Ru, Rh and Ir, derived from measurements, the mean absolute error was 0.33 eV (29% of the mean size) in rev-vdW-DF2, 0.49 (43%) in r²SCAN+rVV10, 0.33 (29%) in optB88-vdW and 0.29 (25%) in RPBE. In rev-vdW-DF2, all of them were too strong. RPBE's error is mostly that of NH₃ and two alkanes, which it binds too weakly or not at all. In rev-vdW-DF2, 7 differences between them of over 0.2 eV (0.61 on average) were 25% off, and 100% had the right sign. So rev-vdW-DF2 missed our pass mark (0.2 eV and 25%, with differences under 50% off and 85% right in sign). Trends between faces are barely tested. No measured case had a halogen, a precursor or a large ligand, or was on Mo or a compound.", "In all 26 whole reactions that were checked against tabulated enthalpies (of metal halides, carbonyls and RuO₄), all four methods put the way from the gaseous precursor to the film too far uphill, by a mean 1.6 to 1.9 eV a molecule (47% to 57% of the mean size). Their spread doesn't show this error, and how it's shared among the steps is unknown.", "That check is of clean faces. Among spectators only two values were checked, water's binding among O on Ru and CO's barrier to burning among O on Rh (with 0.44 of a layer, against the measured 0.5), and the mean absolute error was 0.18 eV (20% of the mean size) in rev-vdW-DF2, 0.33 (37%) in r²SCAN+rVV10, 0.18 (21%) in optB88-vdW and 0.27 (30%) in RPBE. These are too few for a pass.", "A lower arrangement may exist. A fragment that is no step's reactant has seldom had such a start.", "Of 161 random states and tops on covered faces, a search twice as long from another seed found one lower by over 0.1 eV for 29 (18%), by 1.12 eV at most, and only a higher one for 25. It found one for 1 of the 2 that had none.", "In 14 random cases with no spin in the narrower cells, VASP's r²SCAN+rVV10 gave the saddles' heights over their two ends within 0.008 eV of this program's on average (1.0% of their mean size), and 0.04 eV at worst."], "search": "The learned potential PET-MAD relaxed 56 starts, and then 32 changes to the lowest. The starts brought the free molecule down onto the layer or into a hole in it, or took its poses from the clean face, so a lower form may lie behind a barrier. Some were set aside, as it broke up (4 starts). Another learned potential relaxed the lowest again. DFT relaxed 5 of the proposed structures.", "reaction": "MoF6(g) → MoF6*", "its_energy_eV": {"covered": {"rev-vdW-DF2": -2.52, "r²SCAN+rVV10": -3.16, "optB88-vdW": -2.52, "RPBE": -1.02, "range": "2.14 eV, 93% of their mean size (0.64 eV without RPBE)", "signs": "agree"}}, "entrance": "PET-MAD pressed the molecule through the layer onto the slab and lifted it off in several ways, and DFT relaxed only the highest point of the lowest one or two, with the height of its centre held and springs that keep its bonds from stretching far, which can raise it. A point whose layer then moved by over 0.8 Å is passed over, so the easiest way in may be lower. It lay 3.2 Å from the slab, and at -0.52 eV against the free molecule in rev-vdW-DF2. So no clear barrier over the gas was seen, but the potential may hide one further in.", "in_rev-vdW-DF2": {"bonded": "Mo to 3 Mo; F to 2 Mo (×3)", "bonds_to_the_slab_Å": {"Mo1–Mo(s)": [2.55, 3.25, 3.38], "F5–Mo(s)": [2.12, 2.21], "F6–Mo(s)": [2.2, 2.23], "F7–Mo(s)": [2.14, 2.19]}, "own_bonds_Å": {"Mo1–F2": 1.86, "Mo1–F3": 1.85, "Mo1–F4": 1.87, "Mo1–F5": 2.37, "Mo1–F6": 2.18, "Mo1–F7": 2.31}, "bader_charge_e": -1.72, "bader_charges_e": {"Mo1": 2.07, "F2": -0.58, "F3": -0.55, "F4": -0.58, "F5": -0.69, "F6": -0.71, "F7": -0.69}, "work_function_eV": {"the_layer_alone": 5.1, "with_it": 5.69}, "wavenumbers_cm-1": "50 55 93 117 129 139 153 180 186 216 228 274 280 294 333 368 393 408 613 648 661", "to_the_nearest_spectators_Å": ["F6–H(l) 2.45", "F7–H(l) 2.73", "F6–H(l) 2.88"], "structure_Å": "Mo1 0.00 0.00 2.11; F2 0.25 -1.79 2.58; F3 0.83 0.69 3.62; F4 -1.69 0.60 2.65; F5 2.32 0.00 1.66; F6 -1.37 -1.09 0.81; F7 0.41 2.22 1.62; Mo(s) -1.77 0.43 -0.74; Mo(s) 0.14 -1.48 -0.78; Mo(s) 1.15 0.91 0.02; Mo(s) 3.08 -0.99 -0.05; Mo(s) -0.92 2.77 0.03; H(l) -3.03 -2.81 0.30; H(l) -1.81 3.79 1.34; H(l) 0.37 -3.22 -0.03"}, "notes": ["On the clean face it relaxed to MoF4* + 2 F*."], "doubts": ["Some of these results are doubtful; see the notes after them."], "notes_on_the_results": {"doubts": ["In rev-vdW-DF2 1 of 5 starts of MoF6* didn't stay as they were. The lowest of those became MoF4* + 2 F*, 0.99 eV below the given state, which may be short-lived.", "In MoF6* one Mo–F bond is 2.37 Å, against another's 1.85, so that ligand has nearly left."]}, "run_times": ["a search for a fragment's layers with the learned potential PET-MAD (92 atoms): 1,230 s on 16 vCPUs (AMD EPYC).", "anneals by molecular dynamics, and relaxations with a learned potential, and not DFT (78 atoms): 112 s on one shared H100.", "relaxations with a learned potential, and not DFT, 2 runs (78 to 85 atoms): 1 to 3 s each on one shared H100.", "rev-vdW-DF2 relaxation of a slab in our DFT code, 9 runs (78 to 85 atoms): 66 to 915 s each on 16 vCPUs (AMD EPYC, Intel Xeon).", "rev-vdW-DF2 single point on a slab in our DFT code, with a search for lower electronic states, 7 runs (78 to 85 atoms): 27 to 554 s each on 16 vCPUs (AMD EPYC, Intel Xeon).", "a search for a fragment's poses with the learned potential PET-MAD (73 atoms): 2,243 s on 16 vCPUs (Intel Xeon).", "a search for a fragment's poses among spectators with the learned potential PET-MAD (85 atoms): 651 s on 16 vCPUs (Intel Xeon).", "r²SCAN+rVV10 single point on a slab in our DFT code, with a search for lower electronic states, 4 runs (78 to 85 atoms): 158 to 8,505 s each on 16 vCPUs (AMD EPYC, Intel Xeon).", "optB88-vdW single point on a slab in our DFT code, with a search for lower electronic states, 4 runs (78 to 85 atoms): 53 to 502 s each on 16 vCPUs (AMD EPYC, Intel Xeon).", "RPBE single point on a slab in our DFT code, with a search for lower electronic states, 4 runs (78 to 85 atoms): 51 to 1,095 s each on 16 vCPUs (AMD EPYC, Intel Xeon).", "rev-vdW-DF2 force constants of an adsorbate by finite differences in our DFT code, 2 runs (85 atoms): 417 to 493 s each on 16 vCPUs (AMD EPYC, Intel Xeon).", "rev-vdW-DF2 relaxation with a molecule's height held in our DFT code, with the learned potential PET-MAD choosing the steps, 2 runs (85 atoms): 479 to 1,083 s each on 16 vCPUs (Intel Xeon)."]}